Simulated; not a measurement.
{"material": "Hg₀.₀₆₂₅Cd₀.₉₃₇₅S/InP on GaP₀.₃₇₅Sb₀.₆₂₅(110)", "family": "junctions between semiconductors of different families", "design": {"substrate": "GaP0.375Sb0.625", "face": "110", "first": "Hg0.0625Cd0.9375S", "second": "InP"}, "junction": "Hg₀.₀₆₂₅Cd₀.₉₃₇₅S/InP on GaP₀.₃₇₅Sb₀.₆₂₅(110)", "substrate": "GaP0.375Sb0.625", "face": "110", "method": "VASP. Each layer is strained to the substrate's lattice and relaxed in r²SCAN+rVV10. Its band edges are HSE06's, plus the shift that spin–orbit coupling gives the valence edge in r²SCAN. A superlattice of the two, relaxed in r²SCAN, lines them up. An alloy's conduction edge is the centre of its lowest unfolded valley. Its valence edge comes from the centre of its cell's three top levels, split again by the standard three-band formula, with its parents' calculated splitting under this strain and the cell's own strength of spin–orbit coupling.", "check_against_measurements": {"summary": "Against 14 measured junctions between families, the barrier for holes missed by 0.38 eV on average and by up to 0.75. Ten have germanium or its tin alloy as one side, six of them from one laboratory, and all ten steps came out too large in size. Only two join a III–V to a II–VI, and both came out about 0.2 eV too small. The other two, with silicon and copper chloride, came out 0.6 eV too small, and silicon-rich layers were left out of these rules after that was seen. Ten were measured on (001), where the offset depends on the interface's make-up, and all were calculated on (110). Barriers for electrons missed by 0.34 on average, their changes were no better than predicting none, and the gaps weren't scored.", "properties": {"barrier for holes": {"bar": "missed, with values 0.38 eV off on average against a bar of 0.34, though its error in a change is 0.17 where predicting no change has 0.49", "least_change_taken_as_resolved": "0.65 eV"}}, "failed": {"barrier for electrons": "an error in a change of 0.34 eV, against a bar of 0.17 and 0.33 for predicting no change"}}, "limits": "The atoms are at rest and the interfaces abrupt. Each layer is taken as coherent and uniform, whether or not it could be grown so. This method's gaps are mostly too small, by up to about 0.3 eV in cubic III–V compounds, 0.5 in cubic II–VI ones and 0.9 in ZnO, so it can close a narrow gap that is really open. Real interfaces between families mix and dope each other, which is left out. Against the centre of the top levels in cells of 256 atoms, in r²SCAN without spin–orbit coupling, an alloy's valence edge was mostly within 0.04 eV, but up to 0.12 too low in alloys of very unlike anions, whose highest, partly localised level lay up to 0.18 above it. The small cell also mixes the valleys, so the conduction edge can lie 0.3 eV above the cell's lowest level, and is then uncertain by about 0.1.", "definition": "A barrier is the step in energy that a carrier meets in passing from the first layer into the second, as the mean of the superlattice's two interfaces. For electrons it is the second layer's conduction edge less the first's, and for holes the first layer's valence edge less the second's.", "barriers_eV": {"HSE06": {"electrons": 0.285, "holes": -0.841}, "HSE06 with spin–orbit coupling": {"electrons": 0.285, "holes": -0.856}}, "alignment_as_calculated": "of type II, with electrons in the first layer and holes in the second, whose edges lie 1.12 eV apart, though its smaller barrier is near enough to zero for the method's error to change the type", "first_layer": {"material": "Hg0.0625Cd0.9375S", "cell": "one special quasirandom structure of 32 atoms", "unstrained_a_by_Vegards_law_A": 5.866, "mean_strain_in_plane_percent": -0.17, "strain_along_growth_axis_percent": 0.17, "mean_tensile_stress_in_plane_GPa": -0.1, "mean_bond_lengths_A": {"Cd–S": 2.537, "Hg–S": 2.561}, "band_gap_eV": {"HSE06": 1.984, "HSE06 with spin–orbit coupling": 1.975}, "HSE06_valleys_above_conduction_edge_eV": {"Γ": [0.0], "L": [1.96, 1.96, 1.94, 1.94], "X": [2.45, 2.45, 2.44], "Δ": [2.54, 2.54, 2.54]}, "splitting_of_top_two_valence_bands_from_its_parents_under_this_strain_eV": 0.007, "small_cells_own_highest_level_above_the_valence_edge_eV": -0.0, "structure_before_relaxing": {"cell_A": [[8.282, 0.0, 0.0], [0.0, 11.712, 0.0], [0.0, 0.0, 8.304]], "symbols": ["Hg", "S", "Cd", "S", "Cd", "S", "Cd", "S", "Cd", "S", "Cd", "S", "Cd", "S", "Cd", "S", "Cd", "S", "Cd", "S", "Cd", "S", "Cd", "S", "Cd", "S", "Cd", "S", "Cd", "S", "Cd", "S"], "positions_A": [[0.0, 0.0, 1.038], [0.0, 1.464, 3.114], [2.07, 2.928, 3.114], [2.07, 4.392, 1.038], [0.0, 0.0, 5.19], [0.0, 1.464, 7.266], [2.07, 2.928, 7.266], [2.07, 4.392, 5.19], [0.0, 5.856, 1.038], [0.0, 7.32, 3.114], [2.07, 8.784, 3.114], [2.07, 10.248, 1.038], [0.0, 5.856, 5.19], [0.0, 7.32, 7.266], [2.07, 8.784, 7.266], [2.07, 10.248, 5.19], [4.141, 0.0, 1.038], [4.141, 1.464, 3.114], [6.211, 2.928, 3.114], [6.211, 4.392, 1.038], [4.141, 0.0, 5.19], [4.141, 1.464, 7.266], [6.211, 2.928, 7.266], [6.211, 4.392, 5.19], [4.141, 5.856, 1.038], [4.141, 7.32, 3.114], [6.211, 8.784, 3.114], [6.211, 10.248, 1.038], [4.141, 5.856, 5.19], [4.141, 7.32, 7.266], [6.211, 8.784, 7.266], [6.211, 10.248, 5.19]]}, "structure_after_relaxing": {"cell_A": [[8.282, 0.0, 0.0], [0.0, 11.712, 0.0], [0.0, 0.0, 8.31]], "symbols": ["Hg", "S", "Cd", "S", "Cd", "S", "Cd", "S", "Cd", "S", "Cd", "S", "Cd", "S", "Cd", "S", "Cd", "S", "Cd", "S", "Cd", "S", "Cd", "S", "Cd", "S", "Cd", "S", "Cd", "S", "Cd", "S"], "positions_A": [[0.0, 0.002, 1.039], [-0.0, 1.476, 3.133], [2.075, 2.934, 3.116], [2.071, 4.391, 1.039], [-0.0, -0.005, 5.194], [-0.0, 1.476, 7.254], [2.075, 2.934, 7.271], [2.071, 4.392, 5.194], [0.0, 5.858, 1.039], [0.0, 7.317, 3.116], [2.07, 8.782, 3.121], [2.088, 10.232, 1.039], [-0.0, 5.858, 5.194], [-0.0, 7.317, 7.271], [2.07, 8.782, 7.267], [2.071, 10.245, 5.194], [4.141, 0.009, 1.039], [4.141, 1.463, 3.117], [6.207, 2.934, 3.116], [6.211, 4.391, 1.039], [4.141, 0.002, 5.194], [4.141, 1.463, 7.27], [6.207, 2.934, 7.271], [6.211, 4.392, 5.194], [4.141, 5.858, 1.039], [4.141, 7.315, 3.117], [6.211, 8.782, 3.121], [6.194, 10.232, 1.039], [4.141, 5.858, 5.194], [4.141, 7.315, 7.27], [6.211, 8.782, 7.267], [6.21, 10.245, 5.194]]}}, "second_layer": {"material": "InP", "cell": "four atoms", "unstrained_a_by_Vegards_law_A": 5.885, "mean_strain_in_plane_percent": -0.49, "strain_along_growth_axis_percent": 0.35, "mean_tensile_stress_in_plane_GPa": -0.7, "mean_bond_lengths_A": {"In–P": 2.543}, "band_gap_eV": {"HSE06": 1.427, "HSE06 with spin–orbit coupling": 1.404}, "HSE06_valleys_above_conduction_edge_eV": {"Γ": [-0.0], "L": [0.83, 0.83, 0.75, 0.75], "X": [0.93, 0.93, 0.9], "Δ": [1.0, 1.0, 0.97]}, "r2SCAN_splitting_of_top_two_valence_bands_eV": 0.029, "structure_before_relaxing": {"cell_A": [[4.141, 0.0, 0.0], [0.0, 5.856, 0.0], [0.0, 0.0, 4.174]], "symbols": ["In", "P", "In", "P"], "positions_A": [[0.0, 0.0, 1.043], [0.0, 1.464, 3.13], [2.07, 2.928, 3.13], [2.07, 4.392, 1.043]]}, "structure_after_relaxing": {"cell_A": [[4.141, 0.0, 0.0], [0.0, 5.856, 0.0], [0.0, 0.0, 4.176]], "symbols": ["In", "P", "In", "P"], "positions_A": [[0.0, 0.004, 1.044], [-0.0, 1.46, 3.132], [2.07, 2.932, 3.132], [2.07, 4.388, 1.044]]}}, "superlattice_before_relaxing": {"cell_A": [[8.282, 0.0, 0.0], [0.0, 11.712, 0.0], [0.0, 0.0, 33.323]], "symbols": ["Hg", "S", "Cd", "S", "Cd", "S", "Cd", "S", "Cd", "S", "Cd", "S", "Cd", "S", "Cd", "S", "Cd", "S", "Cd", "S", "Cd", "S", "Cd", "S", "Cd", "S", "Cd", "S", "Cd", "S", "Cd", "S", "Hg", "S", "Cd", "S", "Cd", "S", "Cd", "S", "Cd", "S", "Cd", "S", "Cd", "S", "Cd", "S", "Cd", "S", "Cd", "S", "Cd", "S", "Cd", "S", "Cd", "S", "Cd", "S", "Cd", "S", "Cd", "S", "In", "P", "In", "P", "In", "P", "In", "P", "In", "P", "In", "P", "In", "P", "In", "P", "In", "P", "In", "P", "In", "P", "In", "P", "In", "P", "In", "P", "In", "P", "In", "P", "In", "P", "In", "P", "In", "P", "In", "P", "In", "P", "In", "P", "In", "P", "In", "P", "In", "P", "In", "P", "In", "P", "In", "P", "In", "P", "In", "P", "In", "P", "In", "P"], "positions_A": [[0.0, 0.002, 1.039], [8.282, 1.476, 3.133], [2.075, 2.934, 3.116], [2.071, 4.391, 1.039], [8.282, 11.707, 5.194], [8.282, 1.476, 7.254], [2.075, 2.934, 7.271], [2.071, 4.392, 5.194], [8.282, 5.858, 1.039], [8.282, 7.317, 3.116], [2.07, 8.782, 3.121], [2.088, 10.232, 1.039], [8.282, 5.858, 5.194], [8.282, 7.317, 7.271], [2.07, 8.782, 7.267], [2.071, 10.245, 5.194], [4.141, 0.009, 1.039], [4.141, 1.463, 3.117], [6.207, 2.934, 3.116], [6.211, 4.391, 1.039], [4.141, 0.002, 5.194], [4.141, 1.463, 7.27], [6.207, 2.934, 7.271], [6.211, 4.392, 5.194], [4.141, 5.858, 1.039], [4.141, 7.315, 3.117], [6.211, 8.782, 3.121], [6.194, 10.232, 1.039], [4.141, 5.858, 5.194], [4.141, 7.315, 7.27], [6.211, 8.782, 7.267], [6.21, 10.245, 5.194], [0.0, 0.002, 9.349], [8.282, 1.476, 11.443], [2.075, 2.934, 11.426], [2.071, 4.391, 9.349], [8.282, 11.707, 13.504], [8.282, 1.476, 15.564], [2.075, 2.934, 15.581], [2.071, 4.392, 13.504], [8.282, 5.858, 9.349], [8.282, 7.317, 11.426], [2.07, 8.782, 11.43], [2.088, 10.232, 9.349], [8.282, 5.858, 13.504], [8.282, 7.317, 15.581], [2.07, 8.782, 15.577], [2.071, 10.245, 13.504], [4.141, 0.009, 9.349], [4.141, 1.463, 11.427], [6.207, 2.934, 11.426], [6.211, 4.391, 9.349], [4.141, 0.002, 13.504], [4.141, 1.463, 15.58], [6.207, 2.934, 15.581], [6.211, 4.392, 13.504], [4.141, 5.858, 9.349], [4.141, 7.315, 11.427], [6.211, 8.782, 11.43], [6.194, 10.232, 9.349], [4.141, 5.858, 13.504], [4.141, 7.315, 15.58], [6.211, 8.782, 15.577], [6.21, 10.245, 13.504], [0.0, 0.004, 17.664], [0.0, 1.46, 19.752], [2.07, 2.932, 19.752], [2.07, 4.388, 17.664], [0.0, 0.004, 21.84], [0.0, 1.46, 23.927], [2.07, 2.932, 23.927], [2.07, 4.388, 21.84], [0.0, 0.004, 26.015], [0.0, 1.46, 28.103], [2.07, 2.932, 28.103], [2.07, 4.388, 26.015], [0.0, 0.004, 30.191], [0.0, 1.46, 32.279], [2.07, 2.932, 32.279], [2.07, 4.388, 30.191], [0.0, 5.86, 17.664], [0.0, 7.316, 19.752], [2.07, 8.788, 19.752], [2.07, 10.244, 17.664], [0.0, 5.86, 21.84], [0.0, 7.316, 23.927], [2.07, 8.788, 23.927], [2.07, 10.244, 21.84], [0.0, 5.86, 26.015], [0.0, 7.316, 28.103], [2.07, 8.788, 28.103], [2.07, 10.244, 26.015], [0.0, 5.86, 30.191], [0.0, 7.316, 32.279], [2.07, 8.788, 32.279], [2.07, 10.244, 30.191], [4.141, 0.004, 17.664], [4.141, 1.46, 19.752], [6.211, 2.932, 19.752], [6.211, 4.388, 17.664], [4.141, 0.004, 21.84], [4.141, 1.46, 23.927], [6.211, 2.932, 23.927], [6.211, 4.388, 21.84], [4.141, 0.004, 26.015], [4.141, 1.46, 28.103], [6.211, 2.932, 28.103], [6.211, 4.388, 26.015], [4.141, 0.004, 30.191], [4.141, 1.46, 32.279], [6.211, 2.932, 32.279], [6.211, 4.388, 30.191], [4.141, 5.86, 17.664], [4.141, 7.316, 19.752], [6.211, 8.788, 19.752], [6.211, 10.244, 17.664], [4.141, 5.86, 21.84], [4.141, 7.316, 23.927], [6.211, 8.788, 23.927], [6.211, 10.244, 21.84], [4.141, 5.86, 26.015], [4.141, 7.316, 28.103], [6.211, 8.788, 28.103], [6.211, 10.244, 26.015], [4.141, 5.86, 30.191], [4.141, 7.316, 32.279], [6.211, 8.788, 32.279], [6.211, 10.244, 30.191]]}, "superlattice_after_relaxing": {"cell_A": [[8.282, 0.0, 0.0], [0.0, 11.712, 0.0], [0.0, 0.0, 33.323]], "symbols": ["Hg", "S", "Cd", "S", "Cd", "S", "Cd", "S", "Cd", "S", "Cd", "S", "Cd", "S", "Cd", "S", "Cd", "S", "Cd", "S", "Cd", "S", "Cd", "S", "Cd", "S", "Cd", "S", "Cd", "S", "Cd", "S", "Hg", "S", "Cd", "S", "Cd", "S", "Cd", "S", "Cd", "S", "Cd", "S", "Cd", "S", "Cd", "S", "Cd", "S", "Cd", "S", "Cd", "S", "Cd", "S", "Cd", "S", "Cd", "S", "Cd", "S", "Cd", "S", "In", "P", "In", "P", "In", "P", "In", "P", "In", "P", "In", "P", "In", "P", "In", "P", "In", "P", "In", "P", "In", "P", "In", "P", "In", "P", "In", "P", "In", "P", "In", "P", "In", "P", "In", "P", "In", "P", "In", "P", "In", "P", "In", "P", "In", "P", "In", "P", "In", "P", "In", "P", "In", "P", "In", "P", "In", "P", "In", "P", "In", "P", "In", "P"], "positions_A": [[-0.0, 0.099, 0.838], [8.282, 1.339, 3.129], [2.066, 2.8, 3.116], [2.072, 4.315, 1.046], [8.282, 11.589, 5.195], [8.282, 1.36, 7.258], [2.073, 2.822, 7.264], [2.072, 4.276, 5.182], [8.282, 5.845, 0.973], [8.282, 7.197, 3.132], [2.065, 8.669, 3.109], [2.062, 10.174, 1.046], [8.282, 5.74, 5.206], [8.282, 7.202, 7.28], [2.07, 8.67, 7.261], [2.072, 10.128, 5.186], [4.141, -0.029, 0.986], [4.141, 1.345, 3.132], [6.216, 2.8, 3.116], [6.21, 4.315, 1.046], [4.141, -0.113, 5.206], [4.141, 1.35, 7.279], [6.208, 2.822, 7.264], [6.209, 4.276, 5.182], [4.141, 5.851, 0.978], [4.141, 7.208, 3.132], [6.217, 8.669, 3.109], [6.22, 10.174, 1.046], [4.141, 5.745, 5.202], [4.141, 7.201, 7.279], [6.212, 8.67, 7.261], [6.209, 10.128, 5.186], [-0.0, -0.104, 9.357], [8.282, 1.362, 11.458], [2.075, 2.821, 11.417], [2.071, 4.278, 9.344], [8.282, 11.591, 13.517], [8.282, 1.39, 15.585], [2.07, 2.919, 15.651], [2.071, 4.276, 13.495], [8.282, 5.747, 9.36], [8.282, 7.202, 11.441], [2.07, 8.67, 11.422], [2.086, 10.12, 9.344], [8.282, 5.738, 13.515], [8.282, 7.247, 15.584], [2.07, 8.776, 15.652], [2.071, 10.131, 13.494], [4.141, -0.101, 9.359], [4.141, 1.349, 11.441], [6.207, 2.821, 11.417], [6.211, 4.278, 9.344], [4.141, -0.117, 13.513], [4.141, 1.39, 15.583], [6.212, 2.919, 15.651], [6.211, 4.276, 13.495], [4.141, 5.749, 9.36], [4.141, 7.201, 11.443], [6.212, 8.67, 11.422], [6.195, 10.12, 9.344], [4.141, 5.739, 13.517], [4.141, 7.248, 15.585], [6.211, 8.776, 15.652], [6.211, 10.131, 13.494], [0.0, 0.031, 17.731], [0.0, 1.573, 19.746], [2.071, 3.048, 19.754], [2.07, 4.453, 17.65], [0.0, 0.112, 21.833], [0.0, 1.57, 23.918], [2.071, 3.041, 23.933], [2.071, 4.495, 21.848], [0.0, 0.112, 26.001], [0.0, 1.57, 28.084], [2.072, 3.041, 28.106], [2.07, 4.497, 26.02], [0.0, 0.099, 30.156], [-0.0, 1.579, 32.216], [2.101, 2.98, 32.216], [2.074, 4.507, 30.192], [0.0, 5.886, 17.73], [0.0, 7.429, 19.747], [2.071, 8.904, 19.755], [2.07, 10.31, 17.651], [0.0, 5.969, 21.835], [0.0, 7.424, 23.924], [2.07, 8.896, 23.934], [2.071, 10.351, 21.848], [0.0, 5.969, 26.01], [0.0, 7.424, 28.097], [2.07, 8.897, 28.109], [2.07, 10.353, 26.021], [0.0, 5.98, 30.193], [-0.0, 7.38, 32.298], [2.07, 8.816, 32.232], [2.074, 10.35, 30.204], [4.141, 0.03, 17.73], [4.141, 1.573, 19.747], [6.211, 3.048, 19.754], [6.211, 4.453, 17.65], [4.141, 0.112, 21.835], [4.141, 1.568, 23.923], [6.211, 3.041, 23.933], [6.211, 4.495, 21.848], [4.141, 0.112, 26.009], [4.141, 1.566, 28.097], [6.209, 3.041, 28.106], [6.211, 4.497, 26.02], [4.141, 0.12, 30.19], [4.141, 1.511, 32.306], [6.18, 2.98, 32.216], [6.208, 4.507, 30.192], [4.141, 5.886, 17.731], [4.141, 7.429, 19.746], [6.211, 8.904, 19.755], [6.211, 10.31, 17.651], [4.141, 5.969, 21.835], [4.141, 7.424, 23.922], [6.211, 8.896, 23.934], [6.211, 10.351, 21.848], [4.141, 5.969, 26.008], [4.141, 7.427, 28.091], [6.211, 8.897, 28.109], [6.212, 10.353, 26.021], [4.141, 5.987, 30.186], [4.141, 7.38, 32.297], [6.212, 8.816, 32.232], [6.207, 10.35, 30.204]]}, "run_times": ["r²SCAN+rVV10 relaxation of a strained layer in VASP, 2 runs (4 to 32 atoms): 131 to 1,121 s each on 16 vCPUs (AMD EPYC).", "r²SCAN and HSE06 levels of a strained layer in VASP, 2 runs (4 to 32 atoms): 184 to 1,485 s each on 16 vCPUs (AMD EPYC).", "r²SCAN levels of a strained layer, without and with spin–orbit coupling, in VASP, 2 runs (4 to 32 atoms): 59 to 587 s each on 16 vCPUs (AMD EPYC).", "r²SCAN relaxation of the superlattice in VASP (128 atoms): 4,748 s on 60 vCPUs (AMD EPYC)."]}